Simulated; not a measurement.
{"layers_of": "SiF", "formula": "SiF", "series": "Only the coverage changes.", "face": "CsCl-type RuSi(110)", "about": "Part of a network of reactions for the thermal atomic layer deposition of RuSi on itself. The slab was cut from the crystal at rev-vdW-DF2's lattice (a = 2.931 Å), and is 6.3 Å thick, with its lowest 50% of atoms held and Ru and Si outermost. In rev-vdW-DF2 it had the lowest surface energy of 8 endings of 5 low-index faces that aren't polar, each in its smallest cell, at chemical potentials midway between those of the film's equilibria with its two neighbouring solids. In rev-vdW-DF2's tests of this slab with Cl, CO and an adatom, a finer k-mesh than the energies' moved an energy of adsorption by up to 0.03 eV (1.5%), a wider cell (where the site was the same) by 0.02 eV (1.1%), and more held layers by 0.04 eV (2.2%), where the percentages are of those energies' mean size. The film is taken to be this form of the crystal, though it may grow in another, or be amorphous.", "method": "Plane-wave PAW DFT in our DFT code. rev-vdW-DF2 made the structures and vibrations, from starts that learned potentials proposed, and r²SCAN+rVV10, optB88-vdW and RPBE are single points on those structures. optB88-vdW is close kin to rev-vdW-DF2, so their agreement shows little. RPBE has no dispersion, so it binds large fragments too weakly, to the slab and to each other. A star marks what is adsorbed. Energies are electronic, with no zero-point energy unless they say so. PET-MAD ran with D3 dispersion. The slab is Ru32Si32, with its lowest 32 atoms held, in a cell of 0.97 nm² by 25 Å, with a dipole correction. Its k-mesh is 2×2 shifted for structures and 3×3 for energies, which are extrapolated from a Gaussian smearing of 0.2 eV. Each energy had a search for lower electronic states. rev-vdW-DF2's also tested for a magnet, and the other methods have spin only where it found one. Each layer is the lowest that was found with every copy whole and touching the slab, and with no atom of the slab over about 1.8 Å from its site. It has to repeat with the cell, so an order that doesn't fit is missed. Copies may not come within bonding distance, of about 1.25 single bonds, except by metal, Si or B atoms, or as bare P. Nothing here tests a layer against breaking up, or against a compound of the film.", "known_errors": ["Against 9 binding energies of H, O and small molecules on Ru, Rh and Ir, derived from measurements, the mean absolute error was 0.33 eV (29% of the mean size) in rev-vdW-DF2, 0.49 (43%) in r²SCAN+rVV10, 0.33 (29%) in optB88-vdW and 0.29 (25%) in RPBE. In rev-vdW-DF2, all of them were too strong. RPBE's error is mostly that of NH₃ and two alkanes, which it binds too weakly or not at all. In rev-vdW-DF2, 7 differences between them of over 0.2 eV (0.61 on average) were 25% off, and 100% had the right sign. So rev-vdW-DF2 missed our pass mark (0.2 eV and 25%, with differences under 50% off and 85% right in sign). Trends between faces are barely tested. No measured case had a halogen, a precursor or a large ligand, or was on Mo or a compound.", "Against the 7 densest layers seen in vacuum on Ru and Rh, the mean absolute error was 0.10 of a layer (17% of the mean size) in rev-vdW-DF2, 0.14 (23%) in r²SCAN+rVV10, 0.10 (17%) in optB88-vdW and 0.08 (14%) in RPBE. Ours end where one more molecule binds by under 30 kT, partly at assumed temperatures, and Cl's and Br's were 56% and 31% too dense in rev-vdW-DF2, though slow sticking may limit the measured ones. Against 2 measured falls of binding with coverage on Ru, the mean absolute error was 0.18 eV (41% of the mean size) in rev-vdW-DF2, 0.15 (34%) in r²SCAN+rVV10, 0.18 (40%) in optB88-vdW and 0.07 (16%) in RPBE. So rev-vdW-DF2 met our pass mark (20% in the layers, and 0.2 eV and 50% in the falls). No measured case was of a large ligand, or on Mo or a compound.", "For 42 random fragments and faces, a search twice as long from another seed differed by 0.010 eV a copy on average over 216 counts (4% of their mean change with coverage), and 0.24 at worst, where no atom of the slab had moved by over 0.8 Å. Where one had, it was 0.037 eV a copy on average over 69 counts (11% of their mean change with coverage), and 0.23 at worst.", "In 54 random cases with no spin in the narrower cells, VASP's r²SCAN+rVV10 gave the changes in a copy's mean energy with coverage within 0.011 eV of this program's on average (2.4% of their mean size), and 0.05 eV at worst."], "search": "At each count the learned potential PET-MAD began 64 to 96 relaxations, of ordered and random arrangements and of changes to the lowest. Another learned potential also ranked the lowest, with short anneals. DFT relaxed up to 4 of each count, and a lower one may exist.", "reaction": "HF(g) + SiH4(g) → SiF* + 2.5 H2(g)", "how_to_read": "A further copy's energy is the mean for those added since the row before. Structures have z from the clean slab's highest atom. Only the last listed copy vibrates, with everything else still, and it needn't be a typical one.", "clean_face_in_rev-vdW-DF2": {"sides_Å": [[10.15, 0.0], [-3.38, 9.57]], "repeats_of_its_smallest_cell": 8, "work_function_eV": 5.14, "highest_atoms_Å": "Si 6.77 5.98 -2.09; Si 1.69 5.98 -2.09; Si 5.08 3.59 -2.09; Si 8.46 1.20 -2.09; Si 0.00 3.59 -2.09; Si 3.38 1.20 -2.09; Si 3.38 8.38 -2.09; Si -1.69 8.37 -2.09; Ru 4.23 5.98 -2.18; Ru -0.85 5.98 -2.18; Ru 2.54 3.59 -2.18; Ru 5.92 1.20 -2.18; Ru 7.61 3.59 -2.18; Ru 0.85 1.20 -2.18; Ru 0.85 8.37 -2.18; Ru 5.92 8.37 -2.18; Si 5.08 7.18 0.00; Si 0.00 7.18 0.00; Si 3.39 4.79 0.00; Si 6.77 2.39 0.00; Si -1.69 4.79 0.00; Si 1.69 2.39 0.00; Si 5.08 0.00 0.00; Si 0.00 0.00 0.00; Ru 5.92 4.79 -0.15; Ru 0.85 4.79 -0.15; Ru 4.23 2.39 -0.15; Ru 7.62 0.00 -0.15; Ru -0.85 2.39 -0.15; Ru 2.54 0.00 -0.15; Ru 2.54 7.18 -0.15; Ru -2.54 7.18 -0.15"}, "layers": [{"copies": 1, "per_nm²": 1.0, "each_further_copy_eV": {"rev-vdW-DF2": -1.82, "r²SCAN+rVV10": -1.87, "optB88-vdW": -1.73, "RPBE": -1.34, "range": "0.53 eV, 31% of their mean size (0.14 eV without RPBE)", "signs": "agree"}, "in_rev-vdW-DF2": {"copies_by_their_bonds": {"Si to 2 Ru and 2 Si": 1}, "bonds_to_the_slab_Å": {"Si–Ru": "2.29", "Si–Si": "2.79 to 2.80"}, "mean_bader_charge_e": 0.46, "work_function_eV": 5.23, "largest_move_of_a_slab_atom_Å": 0.12, "the_last_copy's_wavenumbers_cm-1": "34 108 162 276 276 878", "structure_Å": "F 1.69 6.00 3.30; Si 1.69 5.99 1.70"}}, {"copies": 4, "per_nm²": 4.1, "each_further_copy_eV": {"rev-vdW-DF2": -1.79, "r²SCAN+rVV10": -1.84, "optB88-vdW": -1.7, "RPBE": -1.29, "range": "0.55 eV, 33% of their mean size (0.14 eV without RPBE)", "signs": "agree"}, "mean_of_all_copies_eV": {"rev-vdW-DF2": -1.8, "r²SCAN+rVV10": -1.85, "optB88-vdW": -1.71, "RPBE": -1.3}, "in_rev-vdW-DF2": {"copies_by_their_bonds": {"Si to 2 Ru and 2 Si": 4}, "bonds_to_the_slab_Å": {"Si–Ru": "2.28", "Si–Si": "2.79"}, "to_the_nearest_other_copy_Å": "5.06", "mean_bader_charge_e": 0.48, "work_function_eV": 5.34, "largest_move_of_a_slab_atom_Å": 0.1, "the_last_copy's_wavenumbers_cm-1": "40 107 157 283 291 879", "structure_Å": "F 3.39 8.37 3.33; Si 3.39 8.37 1.73; F 0.00 3.59 3.33; Si 0.00 3.59 1.73; F 5.07 3.60 3.33; Si 5.07 3.59 1.73; F -1.70 8.38 3.33; Si -1.69 8.38 1.73"}}, {"copies": 6, "per_nm²": 6.2, "each_further_copy_eV": {"rev-vdW-DF2": -1.54, "r²SCAN+rVV10": -1.58, "optB88-vdW": -1.48, "RPBE": -1.11, "range": "0.47 eV, 33% of their mean size (0.10 eV without RPBE)", "signs": "agree"}, "mean_of_all_copies_eV": {"rev-vdW-DF2": -1.71, "r²SCAN+rVV10": -1.76, "optB88-vdW": -1.63, "RPBE": -1.24}, "in_rev-vdW-DF2": {"copies_by_their_bonds": {"Si to 2 Ru and 1 Si": 6}, "bonds_to_the_slab_Å": {"Si–Ru": "2.48 to 2.51", "Si–Si": "2.52 to 2.54"}, "to_the_nearest_other_copy_Å": "2.50 to 2.53", "contacts_of_bonding_length_between_copies": {"Si–Si": 3}, "mean_bader_charge_e": 0.21, "work_function_eV": 6.28, "largest_move_of_a_slab_atom_Å": 0.3, "the_last_copy's_wavenumbers_cm-1": "108 117 186 237 276 845", "structure_Å": "F 3.58 8.48 3.32; Si 4.09 7.97 1.87; F 4.99 3.65 3.38; Si 4.40 4.06 1.93; F 6.80 6.20 3.32; Si 6.15 6.51 1.88; F 3.18 1.09 3.32; Si 2.68 1.60 1.87; F 1.78 5.92 3.38; Si 2.36 5.51 1.93; F -0.03 3.37 3.32; Si 0.61 3.06 1.87"}}, {"copies": 8, "per_nm²": 8.2, "each_further_copy_eV": {"rev-vdW-DF2": -1.71, "r²SCAN+rVV10": -1.79, "optB88-vdW": -1.6, "RPBE": -1.13, "range": "0.66 eV, 42% of their mean size (0.19 eV without RPBE)", "signs": "agree"}, "mean_of_all_copies_eV": {"rev-vdW-DF2": -1.71, "r²SCAN+rVV10": -1.77, "optB88-vdW": -1.63, "RPBE": -1.21}, "in_rev-vdW-DF2": {"copies_by_their_bonds": {"Si to 2 Ru and 1 Si": 8}, "bonds_to_the_slab_Å": {"Si–Ru": "2.50", "Si–Si": "2.50"}, "to_the_nearest_other_copy_Å": "2.49", "contacts_of_bonding_length_between_copies": {"Si–Si": 8}, "mean_bader_charge_e": 0.2, "work_function_eV": 6.47, "largest_move_of_a_slab_atom_Å": 0.27, "the_last_copy's_wavenumbers_cm-1": "118 149 205 233 279 845", "structure_Å": "F 3.48 8.30 3.34; Si 4.06 7.89 1.90; F 4.99 3.65 3.34; Si 4.40 4.06 1.90; F 8.56 1.13 3.34; Si 9.14 0.72 1.90; F 6.68 6.04 3.34; Si 6.10 6.46 1.90; F 3.29 1.26 3.34; Si 2.71 1.67 1.90; F 1.79 5.91 3.34; Si 2.37 5.50 1.90; F -1.78 8.44 3.34; Si -2.37 8.85 1.90; F 0.10 3.52 3.34; Si 0.68 3.11 1.90"}}, {"copies": 9, "per_nm²": 9.3, "mean_of_all_copies_eV": {"rev-vdW-DF2": -1.6, "r²SCAN+rVV10": -1.66, "optB88-vdW": -1.55, "RPBE": -1.06}, "in_rev-vdW-DF2": {"copies_by_their_bonds": {"Si to 2 Ru and 1 Si": 8, "Si to 1 Ru": 1}, "bonds_to_the_slab_Å": {"Si–Ru": "2.37 to 2.54", "Si–Si": "2.30 to 2.75"}, "to_the_nearest_other_copy_Å": "2.39 to 2.79", "contacts_of_bonding_length_between_copies": {"Si–Si": 5}, "mean_bader_charge_e": 0.29, "work_function_eV": 6.43, "largest_move_of_a_slab_atom_Å": 1.01, "the_last_copy_is_bonded": "Si to 2 Ru and 1 Si", "the_last_copy's_wavenumbers_cm-1": "116 162 212 240 348 788", "structure_Å": "F 5.06 3.48 3.24; Si 5.70 2.95 1.86; F 0.43 1.41 4.11; Si 0.83 1.12 2.58; F 7.80 0.94 3.60; Si 7.65 1.53 2.11; F 4.18 7.78 3.20; Si 3.95 7.96 1.64; F 2.45 5.42 3.22; Si 2.22 5.57 1.64; F -0.05 4.24 3.57; Si -0.69 4.13 2.10; F 6.72 5.94 3.28; Si 7.42 5.48 1.91; F 4.15 0.59 3.08; Si 3.13 1.19 1.96; F -0.94 7.73 3.08; Si -1.85 8.49 1.97"}}, {"copies": 10, "per_nm²": 10.3, "mean_of_all_copies_eV": {"rev-vdW-DF2": -1.55, "r²SCAN+rVV10": -1.59, "optB88-vdW": -1.51, "RPBE": -1.02}, "in_rev-vdW-DF2": {"copies_by_their_bonds": {"Si to 2 Ru and 1 Si": 4, "Si to 1 Ru": 2, "Si to 2 Ru": 2, "Si to 1 Ru and 1 Si": 1, "Si to 2 Ru and 2 Si": 1}, "bonds_to_the_slab_Å": {"Si–Ru": "2.32 to 2.88", "Si–Si": "2.42 to 2.88"}, "to_the_nearest_other_copy_Å": "2.37 to 2.45", "contacts_of_bonding_length_between_copies": {"Si–Si": 11}, "mean_bader_charge_e": 0.24, "work_function_eV": 6.45, "largest_move_of_a_slab_atom_Å": 1.51, "the_last_copy_is_bonded": "Si to 2 Ru and 1 Si", "the_last_copy's_wavenumbers_cm-1": "134 152 237 267 328 814", "structure_Å": "F 1.07 4.32 3.76; Si 1.59 3.70 2.35; F 7.90 1.96 3.03; Si 8.94 1.44 1.90; F 0.01 8.16 4.54; Si 0.03 7.96 2.95; F 3.73 8.69 3.24; Si 3.08 9.18 1.83; F 2.82 6.16 3.18; Si 1.80 6.69 2.04; F -1.63 4.70 3.02; Si -1.00 5.75 1.98; F 1.20 1.12 4.32; Si 1.04 1.36 2.73; F -3.36 7.73 3.49; Si -2.37 7.77 2.24; F 5.04 4.18 3.00; Si 3.95 3.74 1.89; F 4.41 1.58 3.69; Si 4.44 0.90 2.22"}}, {"copies": 12, "per_nm²": 12.3, "mean_of_all_copies_eV": {"rev-vdW-DF2": -1.35, "r²SCAN+rVV10": -1.4, "optB88-vdW": -1.31, "RPBE": -0.77}, "in_rev-vdW-DF2": {"copies_by_their_bonds": {"Si to 2 Ru and 1 Si": 6, "Si to 1 Ru": 2, "Si to 2 Ru and 2 Si": 1, "Si to 3 Ru and 1 Si": 1, "Si to 1 Ru and 1 Si": 1, "Si to 2 Ru": 1}, "bonds_to_the_slab_Å": {"Si–Ru": "2.26 to 2.64", "Si–Si": "2.25 to 2.91"}, "to_the_nearest_other_copy_Å": "2.32 to 2.70", "contacts_of_bonding_length_between_copies": {"Si–Si": 13}, "mean_bader_charge_e": 0.27, "work_function_eV": 6.49, "largest_move_of_a_slab_atom_Å": 1.56, "the_last_copy_is_bonded": "Si to 2 Ru", "the_last_copy's_wavenumbers_cm-1": "140 173 241 285 346 852", "structure_Å": "F 1.46 1.53 3.16; Si 0.74 0.96 1.84; F 7.95 5.90 3.96; Si 7.95 5.53 2.39; F 0.13 3.76 3.54; Si -0.22 4.22 2.03; F 3.22 8.87 3.17; Si 4.05 8.23 1.93; F 8.74 1.03 3.47; Si 8.13 1.62 2.05; F 6.35 3.04 4.49; Si 6.66 3.18 2.94; F 3.37 3.26 3.58; Si 3.58 3.85 2.10; F 4.88 5.95 4.55; Si 4.69 6.01 2.96; F 4.34 0.77 3.15; Si 4.08 0.80 1.58; F 6.77 8.12 3.83; Si 6.46 8.40 2.27; F -0.57 8.02 3.15; Si -0.68 7.88 1.55; F 1.47 6.55 3.41; Si 2.43 6.10 2.21"}}, {"copies": 14, "per_nm²": 14.4, "mean_of_all_copies_eV": {"rev-vdW-DF2": -1.15, "r²SCAN+rVV10": -1.2, "optB88-vdW": -1.11, "RPBE": -0.53}, "in_rev-vdW-DF2": {"copies_by_their_bonds": {"Si to 2 Ru and 1 Si": 5, "Si to 1 Ru": 4, "Si to 1 Ru and 1 Si": 3, "Si to 2 Ru": 1, "Si to 2 Ru and 2 Si": 1}, "bonds_to_the_slab_Å": {"Si–Ru": "2.33 to 2.63", "Si–Si": "2.53 to 2.90"}, "to_the_nearest_other_copy_Å": "2.02 to 2.41", "contacts_of_bonding_length_between_copies": {"Si–Si": 20, "F–Si": 2}, "mean_bader_charge_e": 0.23, "work_function_eV": 6.67, "largest_move_of_a_slab_atom_Å": 1.43, "the_last_copy_is_bonded": "Si to 1 Ru and 1 Si", "the_last_copy's_wavenumbers_cm-1": "202 217 245 287 402 646", "structure_Å": "F -1.58 7.95 3.69; Si -2.43 8.26 2.34; F 3.84 7.47 3.88; Si 4.04 7.46 2.27; F 6.59 3.87 4.40; Si 6.37 3.31 2.92; F 6.42 6.23 3.54; Si 6.00 6.09 1.96; F -1.29 5.35 3.07; Si -0.63 6.09 1.80; F 5.51 9.42 4.65; Si 5.78 9.24 3.10; F 2.36 5.63 3.25; Si 2.56 5.44 1.63; F 1.15 1.10 4.31; Si 1.07 1.22 2.70; F 8.44 2.80 3.27; Si 9.01 1.83 2.05; F 0.69 3.96 3.85; Si 1.09 3.52 2.36; F 6.23 0.50 4.45; Si 6.17 0.94 2.90; F 1.25 7.80 3.90; Si 0.85 7.85 2.34; F 3.40 1.28 3.50; Si 3.95 0.60 2.06; F 4.43 3.65 3.34; Si 3.49 3.34 1.97"}}, {"copies": 15, "per_nm²": 15.4, "mean_of_all_copies_eV": {"rev-vdW-DF2": -0.94, "r²SCAN+rVV10": -0.99, "optB88-vdW": -0.9, "RPBE": -0.32}, "in_rev-vdW-DF2": {"copies_by_their_bonds": {"Si to 1 Ru": 5, "Si to 2 Ru and 1 Si": 4, "Si to 1 Ru and 1 Si": 2, "Si to 2 Ru": 2, "Si to 2 Ru and 2 Si": 2}, "bonds_to_the_slab_Å": {"Si–Ru": "2.27 to 2.69", "Si–Si": "2.44 to 2.92"}, "to_the_nearest_other_copy_Å": "1.78 to 2.43", "contacts_of_bonding_length_between_copies": {"Si–Si": 26, "F–Si": 2}, "mean_bader_charge_e": 0.25, "work_function_eV": 6.99, "largest_move_of_a_slab_atom_Å": 1.58, "the_last_copy_is_bonded": "Si to 2 Ru and 2 Si", "the_last_copy's_wavenumbers_cm-1": "203 296 319 344 394 437", "structure_Å": "F 4.42 4.37 3.85; Si 4.41 4.71 2.28; F 7.04 3.80 4.30; Si 6.92 3.23 2.80; F 3.50 7.33 3.75; Si 4.01 7.38 2.20; F 5.49 8.55 4.82; Si 5.72 8.70 3.25; F -1.61 7.65 4.08; Si -2.26 8.24 2.73; F 1.39 1.13 4.67; Si 1.23 1.33 3.09; F 0.03 3.81 3.89; Si -0.57 3.81 2.38; F 1.67 5.67 3.49; Si 2.18 5.70 1.97; F 6.54 6.06 3.56; Si 6.18 6.42 1.99; F -1.27 5.42 2.90; Si -0.53 6.35 1.58; F 8.72 1.65 4.41; Si 9.03 1.59 2.80; F 6.37 0.48 4.58; Si 6.35 0.96 3.05; F 1.11 8.23 3.82; Si 0.67 8.17 2.28; F 3.85 1.77 3.89; Si 4.17 1.21 2.38; F 1.99 2.93 2.94; Si 2.56 3.50 1.25"}}], "denser_layers": "The search stopped once further copies bound over 3.5 eV more weakly than a lone one on PET-MAD. Beyond 14 in the cell further copies bind over 3.5 eV more weakly than a lone one in rev-vdW-DF2, so those rows are forced packings. A real layer may saturate well before that, or take up more by rebuilding the face further.", "unevenness": "In rev-vdW-DF2 these counts lie above patches of a thinner and a denser layer: 6 (0.17 eV a cell). Either the copies gather into islands, or the denser layer rebuilds the face, or the cell or the search missed a lower arrangement.", "lower_structures": ["In rev-vdW-DF2, with 14 in the cell, a start in which a copy broke up ended 3.00 eV a cell lower, so that layer is at best metastable.", "In rev-vdW-DF2, with 15 in the cell, a start in which a copy broke up ended 3.61 eV a cell lower, so that layer is at best metastable."], "whether_the_methods_agree_on_further_copies": {"margin_eV": 0.05, "on_each_member's_sign": {"agree": 4, "disagree": 0}, "on_each_pair's_order": {"agree": 3, "disagree": 0, "too_close_to_tell": 3}}, "doubts": ["Some of these results are doubtful; see the notes after them."], "notes_on_the_results": {"doubts": ["With 9, 10, 12, 14, 15 in the cell, atoms of the slab move by up to 1.6 Å, which the listed structures don't show. So those energies include a lifting of atoms or a rebuilding of the face, which wasn't searched for itself. They can lie several eV a cell above the lowest, so no further copy's energy is listed between such a row and the next."]}, "run_times": ["a search for a fragment's layers with the learned potential PET-MAD (96 atoms): 2,070 s on 16 vCPUs (AMD EPYC).", "anneals by molecular dynamics, and relaxations with a learned potential, and not DFT, 9 runs (66 to 94 atoms): 85 to 151 s each on one shared H100.", "relaxations with a learned potential, and not DFT, 9 runs (66 to 94 atoms): 1 to 3 s each on one shared H100.", "rev-vdW-DF2 relaxation of a slab in our DFT code, 35 runs (64 to 94 atoms): 22 to 712 s each on 16 vCPUs (AMD EPYC, Intel Xeon).", "rev-vdW-DF2 single point on a slab in our DFT code, with a search for lower electronic states, 11 runs (64 to 94 atoms): 13 to 370 s each on 16 vCPUs (AMD EPYC).", "r²SCAN+rVV10 single point on a slab in our DFT code, with a search for lower electronic states, 10 runs (64 to 94 atoms): 79 to 438 s each on 16 vCPUs (AMD EPYC, Intel Xeon).", "optB88-vdW single point on a slab in our DFT code, with a search for lower electronic states, 10 runs (64 to 94 atoms): 22 to 53 s each on 16 vCPUs (AMD EPYC).", "RPBE single point on a slab in our DFT code, with a search for lower electronic states, 10 runs (64 to 94 atoms): 19 to 47 s each on 16 vCPUs (AMD EPYC).", "rev-vdW-DF2 force constants of an adsorbate by finite differences in our DFT code, 9 runs (66 to 94 atoms): 144 to 228 s each on 16 vCPUs (AMD EPYC, Intel Xeon)."]}